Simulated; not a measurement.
{"fragment": "NH2NH", "formula": "H3N2", "covered_by": "PF3*, 4 in the cell, or 3.6 a nm²", "face": "Mo(110)", "about": "Part of a network of reactions for the thermal atomic layer deposition of Mo on itself. The slab was cut from the crystal at rev-vdW-DF2's lattice (a = 3.149 Å), and is 6.7 Å thick, with its lowest 50% of atoms held. In rev-vdW-DF2's tests of this slab with Cl, CO and an adatom, a finer k-mesh than the energies' moved an energy of adsorption by up to 0.03 eV (1.5%), a wider cell (where the site was the same) by 0.02 eV (0.8%), and more held layers by 0.02 eV (0.9%), where the percentages are of those energies' mean size. ", "method": "Plane-wave PAW DFT in our DFT code. rev-vdW-DF2 made the structures and vibrations, from starts that learned potentials proposed, and r²SCAN+rVV10, optB88-vdW and RPBE are single points on those structures. optB88-vdW is close kin to rev-vdW-DF2, so their agreement shows little. RPBE has no dispersion, so it binds large fragments too weakly, to the slab and to each other. A star marks what is adsorbed. Energies are electronic, with no zero-point energy unless they say so. PET-MAD ran with D3 dispersion. The slab is Mo64, with its lowest 32 atoms held, in a cell of 1.12 nm² by 22.5 Å, with a dipole correction. Its k-mesh is 2×2 shifted for structures and 3×3 for energies, which are extrapolated from a Gaussian smearing of 0.2 eV. Each energy had a search for lower electronic states. rev-vdW-DF2's also tested for a magnet, and the other methods have spin only where it found one. In a bond or a structure the slab's atoms are marked (s) and the layer's (l), and z is from the slab's highest atom under the layer alone. Atoms count as bonded within 1.22 times the sum of their covalent radii plus 0.1 Å, and hollows of different stacking aren't told apart. Wavenumbers are with the slab held still, so by the reduced mass the stretch of a bond to one of its atoms is too low, by up to about half where that atom is much the lighter. The layer is held still too, so the stretch of a heavy atom's bond to one of its light atoms can be several times too low. The layer's copies are spectators, and whatever the equation names is added to them. Every structure has that same count, which stay whole on the slab but are arranged anew, and its energy is taken against the layer alone, as its own search arranged it, which needn't be the lowest way. What is added can squeeze the spectators into the rest of a small cell, which can cost more than on a wide face at this coverage. Only a metal atom that is added, bare or in a complex, may bond to spectators, and not if one of its ligands is their like. Any other bond to one counts as another species, and so as another step. Whether such a layer would form, or last at a process's temperature, isn't tested here.", "the_layer_alone_in_rev-vdW-DF2": {"copies_by_their_bonds": {"P to 2 Mo": 4}}, "known_errors": ["Against 9 binding energies of H, O and small molecules on Ru, Rh and Ir, derived from measurements, the mean absolute error was 0.33 eV (29% of the mean size) in rev-vdW-DF2, 0.49 (43%) in r²SCAN+rVV10, 0.33 (29%) in optB88-vdW and 0.29 (25%) in RPBE. In rev-vdW-DF2, all of them were too strong. RPBE's error is mostly that of NH₃ and two alkanes, which it binds too weakly or not at all. In rev-vdW-DF2, 7 differences between them of over 0.2 eV (0.61 on average) were 25% off, and 100% had the right sign. So rev-vdW-DF2 missed our pass mark (0.2 eV and 25%, with differences under 50% off and 85% right in sign). Trends between faces are barely tested. No measured case had a halogen, a precursor or a large ligand, or was on Mo or a compound.", "That check is of clean faces. Among spectators only two values were checked, water's binding among O on Ru and CO's barrier to burning among O on Rh (with 0.44 of a layer, against the measured 0.5), and the mean absolute error was 0.18 eV (20% of the mean size) in rev-vdW-DF2, 0.33 (37%) in r²SCAN+rVV10, 0.18 (21%) in optB88-vdW and 0.27 (30%) in RPBE. These are too few for a pass.", "A lower arrangement may exist. A fragment that is no step's reactant has seldom had such a start.", "Of 161 random states and tops on covered faces, a search twice as long from another seed found one lower by over 0.1 eV for 29 (18%), by 1.12 eV at most, and only a higher one for 25. It found one for 1 of the 2 that had none.", "In 14 random cases with no spin in the narrower cells, VASP's r²SCAN+rVV10 gave the saddles' heights over their two ends within 0.008 eV of this program's on average (1.0% of their mean size), and 0.04 eV at worst."], "search": "The learned potential PET-MAD relaxed 72 starts, and then 32 changes to the lowest. Another learned potential relaxed the lowest again. DFT relaxed 5 of the proposed structures.", "reaction": "2 NH3(g) → NH2NH* + 1.5 H2(g)", "its_energy_eV": {"covered": {"rev-vdW-DF2": -0.77, "r²SCAN+rVV10": -0.64, "optB88-vdW": -0.82, "RPBE": 0.16, "range": "0.98 eV, 164% of their mean size (0.18 eV without RPBE)", "signs": "differ, but only by RPBE's"}, "clean": {"rev-vdW-DF2": -0.38, "r²SCAN+rVV10": -0.35, "optB88-vdW": -0.4, "RPBE": 0.56}}, "rise_from_the_clean_face_eV": {"rev-vdW-DF2": -0.39, "r²SCAN+rVV10": -0.29, "optB88-vdW": -0.41, "RPBE": -0.4, "range": "0.12 eV, 32% of their mean size (0.12 eV without RPBE)", "signs": "agree"}, "in_rev-vdW-DF2": {"bonded": "N to 2 Mo; N to 1 Mo", "bonded_on_the_clean_face": "N to 2 Mo; N to 1 Mo", "bonds_to_the_slab_Å": {"N1–Mo(s)": [2.16, 2.19], "N3–Mo(s)": [2.28]}, "own_bonds_Å": {"N1–H2": 1.03, "N1–N3": 1.46, "N3–H4": 1.03, "N3–H5": 1.03}, "bader_charge_e": -0.39, "bader_charges_e": {"N1": -0.84, "H2": 0.39, "N3": -0.74, "H4": 0.4, "H5": 0.41}, "work_function_eV": {"the_layer_alone": 5.43, "with_it": 5.19}, "wavenumbers_cm-1": "189 215 359 379 479 623 738 895 1101 1207 1322 1573 3274 3306 3351", "to_the_nearest_spectators_Å": ["H5–F(l) 2.25", "H2–F(l) 2.25", "H4–F(l) 2.32"], "structure_Å": "N1 0.00 0.00 1.67; H2 0.00 -0.62 2.49; N3 0.12 1.39 2.09; H4 0.95 1.50 2.70; H5 -0.71 1.70 2.61; Mo(s) -1.41 -0.30 0.03; Mo(s) 1.32 -0.41 0.01; Mo(s) 0.33 2.25 -0.01; F(l) -2.57 2.93 2.91; F(l) 0.64 -2.70 3.07; F(l) 2.99 2.60 2.49"}, "run_times": ["a search for a fragment's layers with the learned potential PET-MAD (100 atoms): 1,724 s on 16 vCPUs (AMD EPYC).", "anneals by molecular dynamics, and relaxations with a learned potential, and not DFT (80 atoms): 136 s on one shared H100.", "relaxations with a learned potential, and not DFT, 2 runs (80 to 85 atoms): 2 s each on one shared H100.", "rev-vdW-DF2 relaxation of a slab in our DFT code, 9 runs (80 to 85 atoms): 126 to 600 s each on 16 vCPUs (AMD EPYC, Intel Xeon).", "rev-vdW-DF2 single point on a slab in our DFT code, with a search for lower electronic states, 3 runs (80 to 85 atoms): 33 to 346 s each on 16 vCPUs (AMD EPYC).", "a search for a fragment's poses with the learned potential PET-MAD (69 atoms): 88 s on 16 vCPUs (AMD EPYC).", "a search for a fragment's poses among spectators with the learned potential PET-MAD (85 atoms): 401 s on 16 vCPUs (AMD EPYC).", "r²SCAN+rVV10 single point on a slab in our DFT code, with a search for lower electronic states, 2 runs (80 to 85 atoms): 118 to 225 s each on 16 vCPUs (AMD EPYC, Intel Xeon).", "optB88-vdW single point on a slab in our DFT code, with a search for lower electronic states, 2 runs (80 to 85 atoms): 39 to 59 s each on 16 vCPUs (AMD EPYC).", "RPBE single point on a slab in our DFT code, with a search for lower electronic states, 2 runs (80 to 85 atoms): 34 to 50 s each on 16 vCPUs (AMD EPYC).", "rev-vdW-DF2 force constants of an adsorbate by finite differences in our DFT code (85 atoms): 536 s on 16 vCPUs (AMD EPYC)."]}